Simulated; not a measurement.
{"formula": "V2RhPt", "space_group": "Cmmm", "property": "relaxed structure and formation energy", "method": {"name": "r²SCAN", "program": "dft", "known_error": "On magnetic metals in our tests, it missed measured formation enthalpies by 0.08 eV per atom and volumes by 2% on average. Its competing phases and elements may have used any of our builds. Put on one zero, their energies agreed within 0.13 meV per atom in nine of ten, but about one magnetic run in fifty ended in another state."}, "notes": ["A learned potential took the relaxation's first steps, and DFT finished it. No distortion of lower symmetry was looked for, except any that an order of spins or orbitals brings, so the crystal may be unstable against one.", "The values with spin–orbit coupling rest on a further run, with no atom moved and the spins started along c. All the others leave it out.", "The hull is built from a list of measured and predicted phases of these elements, in the same method. Most of those were relaxed by a learned potential and then loosely by DFT, which in a few left the potential's cell as it was.", "In our tests the cohesive energies of 22 transition metals missed by 0.4 eV per atom on average, and a compound carries its elements' errors in proportion.", "The states at the Fermi level are averaged over about 0.1 eV.", "The formation energy is relative to bcc V, fcc Rh and fcc Pt.", "r²SCAN can give a metal moments that are too large, or that the real one lacks, and can choose the wrong order."], "values": {"formation_energy_eV_per_atom": -0.527, "energy_above_hull_meV_per_atom": 33, "cohesive_energy_eV_per_atom": 5.64, "band_gap_eV": 0.0, "states_at_fermi_level_per_eV_per_atom": 0.82, "unenhanced_sommerfeld_coefficient_mJ_per_K2_per_mol_of_atoms": 1.94, "density_g_per_cm3": 12.0, "volume_Å3_per_atom": 13.83, "magnetic_order": "antiferromagnetic", "kind_of_order_is_decided_in_this_method": true, "net_moment_μB_per_formula_unit": 0.0, "formation_energy_with_spin_orbit_eV_per_atom": -0.527, "band_gap_with_spin_orbit_eV": 0.0, "states_at_fermi_level_with_spin_orbit_per_eV_per_atom": 0.83, "dimensions_of_bonding": 3, "is_polar": false, "nearest_neighbours_Å": {"V–Pt": 2.69, "V–Rh": 2.69}, "neighbours": {"V": "4 Rh at 2.69 Å, 4 Pt at 2.69 Å and 4 V at 2.71 Å [cuboctahedron]", "Rh": "8 V at 2.69 Å, 2 Rh at 2.71 Å and 2 Pt at 2.71 Å [cuboctahedron]", "Pt": "8 V at 2.69 Å, 2 Pt at 2.71 Å and 2 Rh at 2.71 Å [cuboctahedron]"}, "lowest_mixture_of_other_formulas": [{"formula": "VPt", "space_group": "Pmma", "share_of_atoms": 0.5, "formation_energy_eV_per_atom": -0.678, "structure_is_from": "the Materials Project"}, {"formula": "VRh", "space_group": "Cmmm", "share_of_atoms": 0.5, "formation_energy_eV_per_atom": -0.442, "structure_is_from": "the Materials Project"}], "energy_above_that_mixture_meV_per_atom": 33}, "structure": {"cell": {"a": 5.427, "b": 7.52, "c": 2.711}, "sites": [["V", "4e", 0.25, 0.25, 0], ["Rh", "2c", 0.5, 0, 0.5], ["Pt", "2d", 0, 0, 0.5]], "relaxed_in": "r²SCAN", "before_relaxation": {"source": "a calculated one from the Alexandria database", "space_group": "Cmmm", "cell": {"a": 5.441, "b": 7.584, "c": 2.715}, "sites": [["V", "4e", 0.25, 0.25, 0], ["Rh", "2c", 0.5, 0, 0.5], ["Pt", "2d", 0, 0, 0.5]]}}, "notes_on_the_results": {"notes": ["Another structure of this formula, one from Alexandria in space group P4/mmm, lies 17 meV per atom below the crystal. That structure has a formation energy of −0.544 eV per atom and 13.8 Å³ per atom, and is listed with 4 atoms in its primitive cell. On its own mesh of k-points, that structure's gap is zero in r²SCAN."]}, "run_times": {"relaxation_and_ground_state": ["The learned potential PET-OMat, first guess at the structure, which DFT may not use (4 atoms): 7 s on 4 vCPUs (Intel Xeon).", "r²SCAN single point, 11 runs: from 6 s (4 atoms, 600 k-points, light settings) to 46 s (8 atoms, 300 k-points, spin-polarised, light settings) on 4 vCPUs (Intel Xeon), summing to 3.8 min.", "r²SCAN single point (8 atoms, 2,000 k-points, spin-polarised): 52 s on 16 vCPUs (Intel Xeon).", "r²SCAN relaxation, 2 runs (4 atoms, 704 k-points): 13 s (5 steps) and 14 s (6 steps) on 4 vCPUs (Intel Xeon).", "r²SCAN relaxation, 3 runs (5 steps): from 18 s (4 atoms, 4,000 k-points) to 26 s (8 atoms, 7×7×7 k-mesh, spin-polarised) on 16 vCPUs (Intel Xeon), summing to 68 s.", "r²SCAN single point with band energies (8 atoms, 2,000 k-points, bands at 280 k-points, spin-polarised): 83 s on 16 vCPUs (Intel Xeon).", "r²SCAN single point with density of states (8 atoms, 6×6×6 k-mesh, 12×12×12 k-mesh for the density of states, spin-polarised): 27 s on 16 vCPUs (Intel Xeon).", "r²SCAN+SOC single point with density of states (8 atoms, 6×6×6 k-mesh, 12×12×12 k-mesh for the density of states): 58 s on 16 vCPUs (Intel Xeon).", "Together these used 94 vCPU-minutes."]}}